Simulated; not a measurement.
{"formula": "YIr4In", "space_group": "F-43m", "property": "Bader charges", "method": {"name": "r²SCAN, with Bader's analysis of the density", "program": "our DFT code", "known_error": "In our tests on over 100 crystals, our DFT code's and VASP's mean charges of an element differed by 0.01 e in the median, and by about 0.3 e at most, in perchlorates, where our DFT code's match a calculation with all the electrons."}, "notes": ["A Bader charge is not an oxidation state: in a salt it's usually smaller, and in an alloy it also counts how the atoms share the space.", "Our own script averages the atoms' charges, and gives any maximum of the density on a bond between two like atoms of a non-metal or metalloid to those atoms.", "Electrons between the atoms, as in an electride, count as an atom's unless the density has a maximum there.", "The values leave out spin–orbit coupling."], "values": {"mean_charges_e": {"Y": 1.76, "Ir": -0.65, "In": 0.82}, "mean_basin_volumes_Å3": {"Y": 13.5, "Ir": 18.6, "In": 16.4}}, "structure": {"cell": {"a": 7.473}, "sites": [["Y", "4a", 0, 0, 0], ["Ir", "16e", 0.6244, 0.6244, 0.6244], ["In", "4c", 0.25, 0.25, 0.25]], "relaxed_in": "r²SCAN", "starting_structure": "a calculated one from the Alexandria database"}, "ground_state": {"method": "r²SCAN", "program": "our DFT code", "energy_above_hull_meV_per_atom": 71, "magnetic_order": "none"}, "run_times": {"this_property": ["Our DFT code, r²SCAN single point with Bader charges (6 atoms, 1,024 k-points): 14 s on 4 vCPUs (Intel Xeon)."]}}